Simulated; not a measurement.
{"material": "amorphous SiO₂/largely crystalline HfO₂ with an oxide layer of Eu", "family": "dipole layers between amorphous silica and largely crystalline hafnia", "design": {"dopant": "Eu", "codopant": null, "share": 50}, "added_cations_1e14_per_cm2": {"Eu": 7.26}, "method": "Learned potentials made this structure. NEP89 quenched the two films, and PET-MAD relaxed them, and then, with every mass set to 25 u, melted the middle of the stack at 5000 K, held it at 3200 K for 4.5 ps, cooled it to 1400 K in 9 ps and then to 100 K, and relaxed it. r²SCAN in VASP at 420 eV (PAW, Γ point, dipole correction) then relaxed it for up to 12 steps, towards 0.12 eV/Å. Atoms tagged 0 stayed where the potentials put them, and those tagged 2 moved as one body. A threshold shift is the vacuum step of a blank, which is the same stack with a layer of HfO₂, less this stack's. The learned potential is poor for open 4f shells, so it melted Y in place of Eu, and only the DFT relaxation tells the two apart. There Eu is trivalent, with its 4f electrons held in the core, so their levels are left out of the gap. Our DFT code has no PAW file of Eu, Gd or Yb with 4f in the core, so VASP calculated these cells. The undoped ones are our DFT code's.", "check_against_measurements": "This method missed its check: for six elements, differences between mean shifts were 0.32 V off, where 0.25 was allowed and predicting no change gives 0.44. That supports a large change's direction, and not its size. The other quantities are unchecked. No measured shift was compared for Eu.", "limits": "There is no silicon channel, gate metal or fixed charge, and the layer was put at the interface by hand. The potentials have no explicit long-range electrostatics. PET-MAD's energies favour large dipoles more than r²SCAN's do, so it probably exaggerates differences between layers. The slab's free faces can set its gap. The melt's height is fixed by an assumed volume for each oxide, which the added thickness mostly repeats.", "note": "This is one small glass. Its step scatters from glass to glass by 0.6 to 1.2 V, depending on the layer, so only the mean of many is a prediction. A state's shares are of its weight inside VASP's PAW spheres, and another division would give other shares.", "zero_of_the_shifts": "The blank only adds HfO₂ to HfO₂, which should shift nothing, yet its vacuum step lies 0.26 ± 0.05 V from that of the stack with no layer, for an unknown cause. So the zero of these shifts is unsure by about that much, and those from the blank were mostly more negative than the measured ones.", "threshold_shift_of_all_cells_V": {"mean": -0.406, "standard_error": 0.071, "cells": 128, "mean_from_the_stack_with_no_layer": -0.141}, "r2SCAN": {"vacuum_step_hafnia_less_silica_eV": -1.384, "slab_gap_eV": 4.067, "highest_filled_state_shares": {"O": 0.87, "Si": 0.0, "Hf": 0.02, "Eu": 0.11}, "lowest_empty_state_shares": {"O": 0.15, "Si": 0.0, "Hf": 0.85, "Eu": 0.0}, "threshold_shift_V": 0.636, "largest_force_left_eV_per_angstrom": 0.773, "dopants": {"Eu": {"effective_coordination_number": 5.38, "oxygen_bond_angstrom": 2.312, "share_of_its_oxygens_on_Si": 0.45, "share_of_its_oxygens_on_Hf": 0.64}}, "Si_O_Si_bridges": 42, "oxygens_on_one_Si": 12, "O_O_bonds": 0}, "structure_from_the_learned_potentials": {"cell_angstrom": [10.5, 10.5, 29.0], "elements": "O Si Si O Si Si O O O O O O O O Si Si O Si O O Si O Si O O O O O O O O O Si Si Si Si O Si O O O O O O O O O Si Si Si O O Si O Si Si Si O O Si O Si O O O O O O O O Si O O O O Hf O Hf Hf O O Hf O O Hf O O O O O O O O O Hf O O O O Hf Hf O Hf Hf Hf O O Hf O Hf O O Hf Hf Hf O Hf O Hf Hf O Hf O O O O O O O O O O O O Hf O O Hf O O Hf Hf O O O O O O Eu O Eu Eu O O Eu O O Eu Eu Eu Eu O O O", "tags": "00111101010010011110101010000111100000111001111110000100010111100000100121211221211121122222111212121221122221222221121211111112212111122221121211111111111111111111", "positions_angstrom": [[3.792, 8.636, 7.615], [7.759, 6.128, 5.882], [9.727, 1.206, 9.467], [5.234, 7.172, 13.262], [0.02, 8.726, 8.888], [1.669, 7.556, 11.273], [2.529, 9.743, 5.686], [4.216, 4.998, 9.793], [0.84, 8.974, 7.489], [9.551, 7.462, 8.74], [9.82, 1.981, 8.018], [0.315, 0.647, 5.998], [0.943, 8.534, 10.196], [5.934, 2.507, 5.592], [5.158, 8.145, 8.356], [3.13, 3.423, 12.842], [7.126, 2.141, 12.471], [3.136, 1.327, 9.033], [4.128, 3.059, 11.608], [5.305, 6.587, 7.974], [0.54, 1.823, 12.298], [7.894, 6.068, 7.493], [5.172, 5.543, 13.14], [7.062, 10.428, 5.546], [6.189, 0.639, 10.306], [6.581, 5.103, 5.434], [7.075, 1.338, 7.744], [5.059, 8.904, 5.309], [7.426, 7.683, 5.473], [5.076, 8.546, 9.895], [3.124, 8.3, 11.538], [5.038, 9.719, 12.272], [7.401, 0.973, 11.374], [0.003, 4.905, 6.021], [1.467, 10.311, 6.771], [2.9, 5.617, 5.815], [6.392, 8.9, 7.614], [5.436, 4.038, 5.899], [5.856, 4.999, 11.765], [5.943, 4.994, 14.448], [8.401, 1.612, 10.248], [0.161, 3.307, 5.868], [8.515, 2.015, 5.695], [6.072, 3.109, 9.759], [1.161, 0.535, 13.065], [0.33, 1.731, 10.618], [2.549, 2.764, 9.423], [8.194, 2.628, 13.681], [6.053, 1.638, 9.007], [7.073, 1.446, 6.125], [10.377, 5.223, 7.62], [4.625, 1.343, 8.323], [3.629, 8.592, 5.979], [9.321, 4.972, 9.773], [6.535, 8.962, 5.975], [9.963, 1.967, 6.398], [4.356, 5.309, 8.239], [1.534, 3.204, 12.273], [9.2, 5.596, 5.3], [5.119, 3.986, 10.721], [3.328, 0.156, 10.22], [4.171, 9.445, 10.941], [9.746, 10.127, 9.187], [1.372, 5.433, 5.347], [4.016, 4.548, 5.228], [2.956, 5.472, 7.441], [5.168, 4.098, 7.515], [2.117, 0.875, 7.845], [8.55, 4.171, 13.88], [3.246, 7.139, 5.407], [9.157, 5.873, 8.473], [9.617, 1.989, 13.05], [4.177, 7.409, 23.772], [4.108, 4.067, 20.088], [0.679, 10.223, 23.727], [6.037, 10.256, 19.513], [6.763, 6.476, 16.503], [0.679, 3.603, 22.237], [4.179, 8.855, 22.25], [9.271, 3.846, 18.018], [5.931, 5.018, 21.755], [2.142, 5.331, 19.574], [7.637, 3.751, 20.107], [4.966, 6.25, 18.509], [4.178, 3.602, 22.239], [3.917, 10.023, 15.026], [2.612, 9.456, 17.826], [5.93, 10.268, 21.765], [0.678, 4.969, 23.712], [7.676, 10.223, 23.726], [7.681, 4.97, 23.712], [2.429, 5.017, 21.756], [6.532, 0.946, 17.773], [9.282, 9.048, 18.043], [2.587, 10.302, 19.631], [7.676, 2.165, 23.768], [1.099, 7.767, 12.793], [7.676, 7.41, 23.771], [7.623, 1.046, 20.02], [5.927, 6.265, 23.342], [6.702, 8.785, 13.133], [4.176, 2.163, 23.77], [0.679, 8.857, 22.252], [0.585, 2.732, 17.976], [7.759, 2.349, 18.516], [2.429, 2.488, 21.955], [9.429, 7.742, 21.96], [7.678, 8.856, 22.251], [9.427, 10.269, 21.77], [5.948, 5.007, 19.634], [5.927, 7.742, 21.959], [2.428, 10.269, 21.768], [9.428, 6.264, 23.342], [9.427, 1.022, 23.351], [2.428, 6.265, 23.342], [4.401, 1.035, 19.63], [9.383, 5.07, 19.626], [0.678, 2.165, 23.767], [9.307, 10.217, 19.663], [5.928, 1.018, 23.349], [0.713, 9.457, 20.041], [7.76, 7.625, 17.813], [8.427, 7.726, 13.566], [4.219, 9.012, 20.025], [0.625, 3.885, 20.08], [4.029, 1.936, 16.651], [5.999, 8.84, 17.967], [9.427, 2.49, 21.956], [4.182, 10.221, 23.724], [2.501, 6.961, 18.523], [4.179, 4.969, 23.712], [9.323, 6.907, 16.645], [7.704, 6.232, 19.276], [9.631, 1.365, 18.532], [4.079, 8.011, 17.824], [9.429, 5.017, 21.754], [5.926, 2.49, 21.956], [7.677, 3.604, 22.238], [2.429, 7.743, 21.96], [0.299, 6.336, 19.254], [3.882, 2.574, 18.452], [2.428, 1.02, 23.35], [7.663, 8.995, 20.102], [0.678, 7.409, 23.771], [3.581, 5.007, 13.204], [5.875, 3.649, 18.102], [3.314, 2.498, 14.098], [6.705, 9.519, 14.847], [5.026, 5.263, 16.365], [1.668, 6.047, 10.758], [10.232, 9.166, 13.621], [0.64, 8.025, 17.398], [7.926, 10.115, 12.112], [1.035, 8.977, 15.328], [5.801, 0.8, 15.631], [7.556, 1.971, 15.022], [3.834, 7.128, 16.032], [3.259, 8.275, 14.113], [0.977, 4.211, 9.962], [2.307, 0.962, 15.212], [8.181, 5.974, 14.874], [2.38, 4.064, 18.029], [2.031, 1.598, 18.906], [0.805, 2.145, 16.226]]}, "structure_after_r2SCAN": {"cell_angstrom": [10.5, 10.5, 29.0], "elements": "O Si Si O Si Si O O O O O O O O Si Si O Si O O Si O Si O O O O O O O O O Si Si Si Si O Si O O O O O O O O O Si Si Si O O Si O Si Si Si O O Si O Si O O O O O O O O Si O O O O Hf O Hf Hf O O Hf O O Hf O O O O O O O O O Hf O O O O Hf Hf O Hf Hf Hf O O Hf O Hf O O Hf Hf Hf O Hf O Hf Hf O Hf O O O O O O O O O O O O Hf O O Hf O O Hf Hf O O O O O O Eu O Eu Eu O O Eu O O Eu Eu Eu Eu O O O", "tags": "00111101010010011110101010000111100000111001111110000100010111100000100121211221211121122222111212121221122221222221121211111112212111122221121211111111111111111111", "positions_angstrom": [[3.792, 8.636, 7.615], [7.759, 6.128, 5.882], [9.646, 1.185, 9.436], [5.106, 6.971, 13.177], [-0.068, 8.758, 8.826], [1.578, 7.54, 11.061], [2.529, 9.743, 5.686], [4.225, 4.994, 9.784], [0.84, 8.974, 7.489], [9.529, 7.458, 8.714], [9.82, 1.981, 8.018], [0.315, 0.647, 5.998], [0.764, 8.65, 10.202], [5.934, 2.507, 5.592], [5.158, 8.145, 8.356], [3.288, 3.083, 12.623], [7.119, 1.879, 12.672], [3.135, 1.338, 9.011], [4.273, 2.904, 11.344], [5.305, 6.587, 7.974], [0.58, 1.7, 12.191], [7.894, 6.068, 7.493], [5.275, 5.346, 12.974], [7.062, 10.428, 5.546], [6.094, 0.666, 10.346], [6.581, 5.103, 5.434], [7.075, 1.338, 7.744], [5.059, 8.904, 5.309], [7.426, 7.683, 5.473], [5.155, 8.601, 9.886], [3.059, 8.234, 11.223], [4.834, 9.605, 12.331], [7.342, 0.85, 11.404], [0.003, 4.905, 6.021], [1.467, 10.311, 6.771], [2.9, 5.617, 5.815], [6.392, 8.9, 7.614], [5.436, 4.038, 5.899], [5.992, 4.908, 11.602], [6.072, 4.817, 14.267], [8.361, 1.526, 10.325], [0.161, 3.307, 5.868], [8.515, 2.015, 5.695], [6.219, 3.123, 9.621], [1.238, 0.347, 12.767], [0.293, 1.692, 10.527], [2.557, 2.781, 9.36], [8.319, 2.589, 13.696], [6.059, 1.619, 8.991], [7.073, 1.446, 6.125], [10.377, 5.223, 7.62], [4.625, 1.343, 8.323], [3.629, 8.592, 5.979], [9.246, 4.942, 9.751], [6.535, 8.962, 5.975], [9.963, 1.967, 6.398], [4.356, 5.309, 8.239], [1.637, 3.022, 12.212], [9.2, 5.596, 5.3], [5.215, 3.948, 10.559], [3.317, 0.17, 10.191], [4.144, 9.441, 10.858], [9.595, 10.126, 9.066], [1.372, 5.433, 5.347], [4.016, 4.548, 5.228], [2.956, 5.472, 7.441], [5.168, 4.098, 7.515], [2.117, 0.875, 7.845], [8.74, 4.114, 13.527], [3.246, 7.139, 5.407], [9.157, 5.873, 8.473], [9.643, 1.724, 13.016], [3.688, 7.963, 22.894], [3.65, 4.622, 19.268], [0.191, 10.778, 22.85], [5.534, 10.868, 18.723], [6.428, 6.968, 15.823], [0.19, 4.158, 21.36], [3.691, 9.409, 21.372], [8.851, 4.44, 16.965], [5.443, 5.573, 20.878], [1.725, 5.864, 18.798], [7.283, 4.316, 19.16], [4.62, 6.856, 17.751], [3.69, 4.157, 21.362], [3.745, 9.91, 15.173], [2.061, 10.067, 17.104], [5.442, 10.822, 20.888], [0.19, 5.523, 22.835], [7.188, 10.777, 22.849], [7.192, 5.524, 22.835], [1.941, 5.571, 20.879], [5.948, 1.489, 17.018], [8.703, 9.619, 17.222], [2.127, 10.933, 18.874], [7.188, 2.719, 22.89], [1.045, 7.664, 12.592], [7.188, 7.964, 22.893], [7.176, 1.627, 19.087], [5.439, 6.819, 22.465], [6.599, 8.6, 13.158], [3.688, 2.717, 22.893], [0.19, 9.411, 21.375], [0.179, 3.312, 17.132], [7.359, 2.842, 17.461], [1.941, 3.043, 21.077], [8.94, 8.296, 21.083], [7.19, 9.41, 21.374], [8.939, 10.823, 20.893], [5.547, 5.54, 18.831], [5.439, 8.296, 21.082], [1.94, 10.824, 20.89], [8.939, 6.818, 22.465], [8.938, 1.576, 22.474], [1.94, 6.819, 22.465], [3.893, 1.631, 18.953], [8.912, 5.746, 18.608], [0.19, 2.719, 22.889], [8.789, 10.823, 18.808], [5.44, 1.572, 22.472], [0.208, 10.001, 19.143], [7.188, 8.227, 17.206], [8.288, 7.601, 13.51], [3.712, 9.613, 19.202], [0.107, 4.419, 19.149], [3.576, 2.289, 16.028], [5.486, 9.392, 17.28], [8.939, 3.044, 21.079], [3.694, 10.775, 22.846], [2.143, 7.526, 17.853], [3.691, 5.523, 22.835], [8.922, 6.994, 16.772], [7.161, 6.866, 18.732], [9.24, 1.96, 17.728], [3.608, 8.641, 16.98], [8.941, 5.571, 20.877], [5.438, 3.044, 21.078], [7.189, 4.158, 21.36], [1.941, 8.297, 21.082], [-0.015, 6.952, 18.907], [3.419, 3.111, 17.711], [1.94, 1.574, 22.472], [7.167, 9.575, 19.266], [0.19, 7.964, 22.894], [3.749, 4.623, 13.157], [5.408, 4.172, 17.304], [3.615, 1.837, 13.564], [6.62, 9.736, 14.64], [4.576, 5.702, 15.762], [1.607, 6.086, 10.448], [9.996, 9.142, 13.208], [0.208, 8.476, 17.095], [7.786, 9.884, 11.979], [0.688, 9.221, 14.96], [5.379, 1.116, 14.909], [7.616, 2.283, 15.154], [3.215, 7.337, 15.455], [3.042, 8.469, 13.638], [0.909, 4.171, 9.829], [1.922, 0.894, 15.115], [8.158, 5.769, 14.867], [1.969, 4.615, 17.199], [1.562, 2.168, 18.108], [0.529, 2.564, 15.449]]}, "run_times": ["melt and quench of 2 cells with the learned potential PET-MAD, 64 runs (164 atoms): 2,331 to 5,099 s each on 4 vCPUs (AMD EPYC, Intel Xeon).", "r²SCAN relaxation in VASP, 128 runs (164 atoms): 930 to 4,250 s each on 16 vCPUs (AMD EPYC, Intel Xeon).", "HSE06 single point in VASP, 4 runs (164 atoms): 1,273 to 1,551 s each on 16 vCPUs (AMD EPYC)."]}